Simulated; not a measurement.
{"formula": "SrBi2Ta2O9", "space_group": "Cmc2_1", "property": "vacancy", "of": {"defect": "Bi vacancy", "charge": 0}, "method": {"name": "r²SCAN+rVV10 supercell, relaxed in a fixed cell", "program": "dft", "known_error": "In 25 pure metals the vacancy's energy was 0.3 eV from the measured one on average and up to 1.1 eV off, and five vacancies other than O's in compounds with a gap were 0.2 to 1.1 eV too low; no alloy or metallic compound was checked, and of magnetic compounds only two oxides, whose O vacancies were 0.3 and 0.9 eV too high."}, "notes": ["Only the neutral defect was calculated, though in a crystal with a gap a charged one may cost less.", "The values leave out spin–orbit coupling.", "The remaining notes are on the crystal's structure and ground state.", "A crystal with this formula and space group has been made, but this one began from another, predicted structure, and needn't have the same arrangement of atoms.", "Without spin–orbit coupling, a wide gap in r²SCAN+rVV10 of an oxide of Bi is typically within about 10% of the measured edge of absorption.", "With spin–orbit coupling a gap in r²SCAN+rVV10 is usually too narrow, so it needn't be nearer the real one than the gap without."], "caution": "Some of these results are doubtful; see the notes after them.", "values": {"formation_energy_with_its_atom_put_in_its_element_eV": null, "element_as": null, "change_of_net_moment_muB": null}, "structure": {"cell": {"a": 30, "b": 5.529, "c": 5.512}, "sites": [["Sr", "4a", 0, 0.2452, 0], ["Bi", "8b", 0.1978, 0.2712, 0.564], ["Ta", "8b", 0.0691, 0.2536, 0.5001], ["O", "4a", 0, 0.2089, 0.5018], ["O", "8b", 0.0556, 0.5009, 0.7503], ["O", "8b", 0.0685, -0.0011, 0.2522], ["O", "8b", 0.131, 0.324, 0.5017], ["O", "8b", 0.2154, 0.39, 0.2151]], "relaxed_in": "r²SCAN+rVV10", "starting_structure": "a calculated one from the Materials Project"}, "ground_state": {"method": "r²SCAN+rVV10", "program": "dft", "energy_above_hull_meV_per_atom": 120, "magnetic_order": "none"}, "notes_on_the_results": {"notes": ["Another defect let the crystal relax to a form that is 8 meV per atom lower, so the crystal is unstable at 0 K, and these numbers are for the undistorted form.", "Its energy isn't settled. Of the 85 atoms over 5.1 Å away, it moves 5 by more than the 0.5 Å that is allowed. The largest such move is O's 2.01 Å, so the supercell may be too small for it, or the crystal unstable. With the atom put back, the supercell doesn't return to the crystal's state, but stays 0.32 eV above it. In a supercell of 112 atoms that repeats every 11.1 Å, the calculation gave 4.15 eV for the vacancy, against rhombohedral Bi (space group R-3m). Relaxed again without the vacancy, the supercell stays 0.32 eV above the undistorted crystal, so the vacancy is set against the undistorted one, with only 0.05 eV taken off for that. The cell's net moment changed by 1.00 μB. A lone vacancy's energy in this crystal may be very different, so nothing here counts as a value. A learned potential (PET-OMat) gave DFT its first guess. Six further starting structures for DFT had a new bond between two of the vacancy's anions, or one anion moved into the empty site. One of the second kind gave the lowest form.", "The remaining notes are on the crystal's structure and ground state.", "The crystal's relaxation moved far from the starting structure.", "The crystal lies 120 meV per atom above another structure of this formula, a measured one (COD 1525918) in space group Cmc2_1 too but with its atoms arranged differently."]}, "run_times": {"this_property": ["The learned potential PET-OMat, relaxations of a supercell with a vacancy (111 atoms, 1 defect position): 4.2 min on 16 vCPUs (AMD EPYC).", "r²SCAN+rVV10 relaxation in a fixed cell, 19 runs (3 k-points): from 83 s (111 atoms, spin-polarised, 10 steps) to 9.9 min (111 atoms, spin-polarised, 18 steps) on 16 vCPUs, summing to 75 min.", "r²SCAN+rVV10 single point, 22 runs: from 32 s (28 atoms, 48 k-points) to 4.8 min (111 atoms, 3 k-points, spin-polarised) on 16 vCPUs, summing to 36 min.", "r²SCAN+rVV10 single point (28 atoms, 12 k-points): 16 s on 4 vCPUs (Intel Xeon).", "Together these used 31 vCPU-hours.", "Its runs, timed or not, include those on the perfect crystal, but not any shared ones behind its element's energy."]}}